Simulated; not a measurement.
{"formula": "Sr2ZnSi", "space_group": "Amm2", "property": "magnetic ground state among collinear orders", "method": {"name": "r²SCAN", "program": "dft", "known_error": "On metals with no moment on V to Ni or in an f shell in our tests, it told rightly whether a magnet has a net moment or is an antiferromagnet in 4 of 7, gave moments to 7 of 18 that have no magnetic order, and made weak magnets' moments several times too large. Its competing phases and elements may have used any of our builds. Put on one zero, their energies agreed within 0.13 meV per atom in nine of ten, but about one magnetic run in fifty ended in another state."}, "notes": ["The moments are spins alone, and a site's is that within a sphere whose radius is about 0.4 of its atom's shortest bond.", "A label such as Sr2 counts that element's sites, in the structure's order.", "The polarisation is averaged over about 0.1 eV."], "caution": "Some of these results are doubtful; see the notes after them.", "structure": {"cell": {"a": 4.333, "b": 4.674, "c": 11.742}, "sites": [["Sr", "2a", 0, 0, 0], ["Sr", "2b", 0.5, 0, 0.2812], ["Zn", "2a", 0, 0, 0.6894], ["Si", "2b", 0.5, 0, 0.5775]], "relaxed_in": "r²SCAN", "starting_structure": "a calculated one from the Alexandria database"}, "values": {"magnetic_order": "ferromagnetic", "kind_of_order_is_decided_in_this_method": false, "net_moment_μB_per_formula_unit": 0.23, "magnetisation_T": 0.022, "site_moments_μB": {"Sr2": 0.04}, "spin_polarisation_at_fermi_level_percent": 24, "list_of_orders": [{"order": "parallel spins", "energy_meV_per_magnetic_atom": 0}, {"order": "no moments", "energy_meV_per_magnetic_atom": 12.0}]}, "ground_state": {"method": "r²SCAN", "program": "dft", "energy_above_hull_meV_per_atom": 46}, "notes_on_the_results": {"notes": ["By their coarse meshes of k-points, the list's energies can be several meV off.", "Another structure of this formula, one from Alexandria in space group P2_1/m, lies 17 meV per atom below the crystal.", "The magnetic order is undecided, since no order with opposed spins was tried. The values are for parallel spins. DFT often gives a metal weak moments that the real one lacks, so this one's may not be real.", "This is the lowest state found from two collinear starts. The list's distances and energies, per magnetic atom, are from rougher runs with fewer k-points, on the structure relaxed from parallel spins. With the two compared states relaxed and with the full k-points, the best other state lies 12.1 meV per magnetic atom higher. Most of the moment lies outside the spheres of the atoms that count as magnetic, so these energies aren't couplings between those atoms' spins. The atoms that count as magnetic here are half of the Sr."]}}